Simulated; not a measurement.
{"formula": "Hf2N2S", "space_group": "Immm", "property": "point defect", "of": {"defect": "N vacancy"}, "method": {"name": "HSE06 supercell at one k-point, with the atoms held where r²SCAN left them after a search in PBEsol, and corrected for its size", "program": "VASP 6.6.1, with our DFT code for the band gap and the permittivities, and pydefect 0.10.1 for the correction", "known_error": "Seven anion vacancies' levels were 0.5 eV from measured ones on average."}, "notes": ["Charges from +3 to −3 were calculated, in a supercell of 60 atoms whose images lie 10.7 Å apart. There, at one mean-value k-point, away from Γ, VASP relaxed 16 defect structures with PBEsol, and then, with r²SCAN, the best at each charge that the defect held. A relaxation stops, often at its first step in the second functional, once it is predicted to gain under 4 meV more in the first or 8 meV in the second, and that gain is counted. One that runs out of steps may have up to 50 meV left. The size correction (after Kumagai and Oba) uses a static permittivity of 11 to 45 by axis.", "VASP then ran HSE06 on seven of the defect's structures and on the perfect cell, with the atoms held. Those are the states that were stable in r²SCAN or might become so, and the hybrid hasn't tested any other charge. The valence-band top is the perfect cell's highest level, moved by r²SCAN's step from its k-point to the true top, and the gap of 3.2 eV is HSE06's by our DFT code. These values leave out spin–orbit coupling, which hardly changes the ground state's gap.", "Each charge's spin was chosen at a k-point that splits degenerate levels, and in PBEsol unless another came close there, so a higher one may be the true one.", "The remaining notes are on the crystal's structure and ground state.", "A real form can lie above another if it is made at high pressure or temperature. DFT can also misrank two forms, as r²SCAN puts rutile above anatase, and hcp Co above bcc.", "The gap in r²SCAN is typically 20 to 30% too narrow, by our tests."], "caution": "Some of these results are doubtful; see the notes after them.", "structure": {"cell": {"a": 3.504, "b": 4.13, "c": 11.454}, "sites": [["Hf", "4i", 0, 0, 0.174], ["N", "4j", 0.5, 0, 0.2786], ["S", "2b", 0, 0.5, 0.5]], "relaxed_in": "r²SCAN", "starting_structure": "a calculated one from the Materials Project"}, "values": {"host_band_gap_eV": 3.2, "stable_charges": [3, 2, 1, 0, -1, -2], "transition_levels": [{"charges": "+3/+2", "above_valence_band_eV": 0.96, "below_conduction_band_eV": 2.25}, {"charges": "+2/+1", "above_valence_band_eV": 1.26, "below_conduction_band_eV": 1.95}, {"charges": "+1/0", "above_valence_band_eV": 2.86, "below_conduction_band_eV": 0.35}, {"charges": "0/-1", "above_valence_band_eV": 3.02, "below_conduction_band_eV": 0.18}, {"charges": "-1/-2", "above_valence_band_eV": 3.15, "below_conduction_band_eV": 0.05}]}, "ground_state": {"method": "r²SCAN", "program": "our DFT code", "energy_above_hull_meV_per_atom": 44, "magnetic_order": "none"}, "notes_on_the_results": {"notes": ["As the Fermi level rises through the gap, the defect's charge goes from +3 to +2, then +1, then 0, then −1, then −2. (+3/+2) lies 0.96 eV above the valence-band top and 2.25 eV below the conduction-band bottom. (+2/+1) lies 1.26 eV above the valence-band top and 1.95 eV below the conduction-band bottom. (+1/0) lies 2.86 eV above the valence-band top and 0.35 eV below the conduction-band bottom. (0/−1) lies 3.02 eV above the valence-band top and 0.18 eV below the conduction-band bottom. (−1/−2) lies 3.15 eV above the valence-band top and 0.05 eV below the conduction-band bottom.", "Counting from the valence-band top, the study from r²SCAN's energies, in the same gap, has (+3/+2) at 0.90 eV; (+2/+1) at 1.24 eV; (+1/0) at 2.73 eV; (0/−1) at 2.92 eV; (−1/−2) at 3.06 eV.", "At a charge of +3, its 4 nearest Hf (at first 2.13 Å away) move about 0.25 Å outwards. At a charge of +2, with one unpaired electron and 69% of the atoms' spin on four Hf, its 4 nearest Hf (at first 2.13 Å away) move about 0.2 Å outwards. At a charge of +1, its 4 nearest Hf (at first 2.13 Å away) move about 0.1 Å outwards. At a charge of 0, with one unpaired electron and 53% of the atoms' spin on two Hf, its 4 nearest Hf (at first 2.13 Å away) move about 0.05 Å outwards. At a charge of −1, with two unpaired electrons and 65% of the atoms' spin on four Hf, its 4 nearest Hf (at first 2.13 Å away) move by under 0.05 Å on average.", "That near the conduction-band bottom, and at so high a charge, (−1/−2) may not lie in the gap at all, given the error of the correction for the cell's size.", "The charges 0 and −1 are stable by 0.08 eV at most, which is within this method's error, so they may not all be stable. HSE06 often makes so wide a gap too narrow, by a few tenths of an eV or, in the widest, by over 2 eV, so levels may lie further from one edge or both than is given, and one just inside the true gap may be missed.", "The remaining notes are on the crystal's structure and ground state.", "The crystal lies 44 meV per atom above another structure of this formula, one built by analogy with a form of Zr₂N₂S, in space group P6_3/mmc."]}, "run_times": {"this_property": ["Our DFT code, r²SCAN single point (5 atoms, 144 k-points): 6 s on 4 vCPUs (AMD EPYC).", "Our DFT code, HSE06 single point with band energies (5 atoms, 144 k-points, bands at 3 k-points): 44 s on 16 vCPUs (AMD EPYC).", "Our DFT code, r²SCAN single point with band energies (5 atoms, 243 k-points, bands at 4 k-points): 6 s on 4 vCPUs (AMD EPYC).", "Our DFT code, r²SCAN DFPT Γ-point phonons, permittivity and Born charges with their ground state (5 atoms, 200 k-points, further k-points of its own for the field's response): 25 s on 16 vCPUs (AMD EPYC).", "pydefect, finite-size charge corrections, 27 runs: 2 to 3 s each on 4 vCPUs (AMD EPYC), summing to 59 s.", "Its runs, timed or not, include those on the perfect crystal, and the semilocal search for the defect's structures."]}}